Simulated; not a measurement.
{"formula": "RbY3F10", "space_group": "Fm-3m", "property": "surface energy and band edges", "of": {"face": "(1 1 1)", "termination": "3 F, with 3 F at 0.39 Å and RbY3 at 0.88 Å beneath it as cut"}, "method": {"name": "r²SCAN on a slab, with HSE06 for the band edges that are marked so", "program": "dft", "known_error": "In our tests on ten faces, ionisation energies were on average 0.4 eV off in HSE06 and 0.8 in r²SCAN, and up to 1.1 and 1.7 too low (MgO), and seven faces' affinities 0.3 and 0.4 eV off on average, and up to 0.9 and 1.2; the surface energy is untested."}, "notes": ["The cut breaks 10.3 Rb–F (3.21 Å) and 10.3 Y–F (2.35 Å) bonds per nm², for the two new faces together.", "The slab is bare and stoichiometric. A learned potential (PET-OMat) chose its cut and starting positions, from which r²SCAN relaxed it, with its middle held. A reconstruction may have been missed.", "The remaining notes are on the crystal's structure and ground state.", "The gap of a halide in r²SCAN is typically 25 to 35% too narrow, by our tests."], "caution": "Some of these results are doubtful; see the notes after them.", "values": {"surface_energy_J_per_m2": 0.42, "ionisation_energy_eV": 8.81, "electron_affinity_eV": 1.04, "ionisation_energy_hse06_eV": 9.9, "electron_affinity_hse06_eV": 0.59, "gap_at_face_eV": 7.77, "tensile_surface_stress_averaged_over_directions_N_per_m": 1.9, "outer_atoms_move_out_from_slab_middle_A": {"F": 0.04}}, "structure": {"cell": {"a": 11.589}, "sites": [["Rb", "8c", 0.25, 0.25, 0.25], ["Y", "24e", 0.2599, 0, 0], ["F", "32f", 0.3893, 0.3893, 0.3893], ["F", "48h", 0, 0.1655, 0.1655]], "relaxed_in": "r²SCAN", "starting_structure": "a calculated one from the Materials Cloud three-dimensional crystals database, as copied in the data set Massive Atomic Diversity", "slab": {"atoms": 84, "thickness_A": 20.1, "surface_cell": {"a": 8.2, "b": 8.2, "gamma": 120.0}}}, "ground_state": {"method": "r²SCAN", "program": "dft", "energy_above_hull_meV_per_atom": 0, "magnetic_order": "none"}, "notes_on_the_results": {"notes": ["The gap is wider than any in our tests, so the band edges may be off by more than in those."]}, "run_times": {"this_property": ["The learned potential PET-OMat, first guess at the structure, which DFT may not use (28 atoms): 13 s on 4 vCPUs (AMD EPYC).", "The learned potential PET-OMat, screening and relaxations of candidate slabs, 4 runs: from 76 s (at most 128 atoms, 1 face) to 5.6 min (at most 200 atoms, 2 faces) on 16 vCPUs (AMD EPYC), summing to 14 min.", "r²SCAN relaxation in a fixed cell, 6 runs (4 k-points, cell with vacuum): from 8 s (56 atoms, 5 steps) to 76 s (140 atoms, 5 steps) on 16 vCPUs, summing to 3.4 min.", "r²SCAN single point, 7 runs (cell with vacuum): from 12 s (56 atoms, 9 k-points) to 2.1 min (140 atoms, 6 k-points) on 16 vCPUs (Intel Xeon), summing to 4.7 min.", "r²SCAN single point, 5 runs: from 23 s (28 atoms, 36 k-points) to 55 s (56 atoms, 4 k-points, cell with vacuum) on 4 vCPUs (Intel Xeon), summing to 2.9 min.", "r²SCAN single point with band energies, 3 runs (cell with vacuum): from 31 s (84 atoms, 9 k-points, bands at 7 k-points) to 2.4 min (140 atoms, 6 k-points, bands at 14 k-points) on 16 vCPUs (Intel Xeon), summing to 4.0 min.", "r²SCAN single point with band energies (28 atoms, 16 k-points, bands at 1 k-point): 9 s on 4 vCPUs (Intel Xeon).", "HSE06 single point, 4 runs: from 13 s (28 atoms, 16 k-points) to 3.4 min (84 atoms, 4 k-points, cell with vacuum) on 16 vCPUs, summing to 5.6 min.", "Together these used 8.6 vCPU-hours.", "These runs were for 3 cuts of its faces together."]}}